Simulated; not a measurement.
{"formula": "Lu2Sn2O7", "space_group": "Fd-3m", "property": "core-level shift in X-ray photoemission", "of": {"line": "Lu 4d", "reference": "lutetium, in space group 194"}, "method": {"name": "r²SCAN without spin–orbit coupling, with a core electron taken out of one atom in a supercell of 88 atoms, and the valence electrons relaxed (ΔSCF). Our own script subtracts the reference crystal's result", "program": "VASP 6.6.1, with our DFT code and pydefect 0.10.1 for a charged supercell's images", "known_error": "We have set no line of Lu against a measurement, and it may miss by more than other elements' did. In our tests on 16 lines of oxides with a gap, 11 shifts were 0.4 to 1.5 eV above the measured ones, by 1.1 on average, and the others, which were Ti's and those of the narrow-gap Bi₂O₂Se, were up to 0.8 below them."}, "notes": ["The hole leaves the supercell charged. The screening part includes a correction of +0.49 eV for its periodic images, with the electrons' permittivity of 4.1 that our DFT code gives in r²SCAN.", "Counted from the valence band's top, as the known error's measurements of such crystals are too, a shift tells as much of that top as of the atom's charge. Counted from the Fermi level, as most spectra are, the line would lie higher by up to that top's real distance from the conduction band. The top is r²SCAN's, whose error differs between kinds of state, so a small shift between two crystals with unlike tops may be the functional's.", "The f states of Lu are treated as ordinary bands, without spin–orbit coupling or a correction for their correlation. If they lie at the valence band's top, the energy, which is counted from there, is less sure than usual.", "A positive shift is a higher binding energy than the reference's. The initial-state part is from the level's depth in the ground state, and the screening part is positive where the hole is screened less well than in the reference. Satellites, vibrations and surfaces are left out.", "The level's depth is from the crystal's own cell, and the screening part from two runs of the supercell with the same settings, with the hole and without. There the hole's atom is a species of its own, and the others may have softer PAW files.", "The reference was calculated at its structure as relaxed in r²SCAN.", "The remaining notes are on the crystal's structure and ground state.", "The gap in r²SCAN is typically 20 to 30% too narrow, by our tests."], "structure": {"origin_choice": 2, "cell": {"a": 10.3}, "sites": [["Lu", "16c", 0, 0, 0], ["Sn", "16d", 0.5, 0.5, 0.5], ["O", "8a", 0.125, 0.125, 0.125], ["O", "48f", 0.4098, 0.125, 0.125]], "relaxed_in": "r²SCAN", "starting_structure": "a calculated one from the Materials Project"}, "values": {"binding_energy_shift_eV": -0.82, "initial_state_part_eV": -2.99, "screening_part_eV": 2.17, "counted_from": "the valence band's top", "reference_counted_from": "the Fermi level"}, "ground_state": {"method": "r²SCAN", "program": "our DFT code", "energy_above_hull_meV_per_atom": 0, "magnetic_order": "none"}, "notes_on_the_results": {"notes": ["Only the shift is given, since we have no measured line of the reference to set a scale."]}, "run_times": {"this_property": ["Our DFT code, r²SCAN DFPT permittivity and Born charges with their ground state (22 atoms, 4×4×4 k-mesh, 4×4×4 k-mesh for the density and further k-points of its own for the field's response): 16 s on 16 vCPUs (AMD EPYC).", "pydefect, image-charge correction: 2 s on 4 vCPUs (AMD EPYC).", "Its runs, timed or not, include those on its reference."]}}